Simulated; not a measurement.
{"formula": "Sc2CuB6", "space_group": "Pbam", "property": "plasma frequency and Fermi velocity", "method": {"name": "r²SCAN", "program": "The DFT code and BoltzTraP2 26.3.1", "known_error": "In our tests on 28 metals, its plasma frequencies missed the measured ones by 13% in the median and were mostly too high, most of all in the magnets Fe and FeSn, at 1.7 and 2.6 times the measured."}, "notes": ["BoltzTraP2 interpolated the bands from 126 irreducible k-points. The sums over the Fermi surface are at 300 K, without spin–orbit coupling. The plasma frequency is Drude's, unscreened. All electrons are taken to have one mean free path λ, which isn't calculated. Correlations that make electrons heavier are left out."], "values": {"plasma_frequency_eV": 3.08, "rms_fermi_velocity_1e5_m_per_s": 3.36, "resistivity_times_mean_free_path_1e-16_ohm_m2": 19.6, "lowest_plasma_frequency_eV": 2.0, "highest_plasma_frequency_eV": 4.48, "resistivity_times_mean_free_path_along_best_axis_1e-16_ohm_m2": 10.0, "resistivity_times_mean_free_path_along_worst_axis_1e-16_ohm_m2": 39.5}, "structure": {"cell": {"a": 8.857, "b": 11.179, "c": 3.417}, "sites": [["Sc", "4g", 0.056, 0.13, 0], ["Sc", "4g", 0.1767, 0.4146, 0], ["Cu", "4g", 0.1412, 0.6789, 0], ["B", "4h", 0.0185, 0.2886, 0.5], ["B", "4h", 0.0521, 0.5639, 0.5], ["B", "4h", 0.1029, 0.9726, 0.5], ["B", "4h", 0.1337, 0.82, 0.5], ["B", "4h", 0.2029, 0.2396, 0.5], ["B", "4h", 0.2482, 0.0794, 0.5]], "relaxed_in": "r²SCAN", "starting_structure": "a calculated one from the Open Quantum Materials Database"}, "ground_state": {"method": "r²SCAN", "program": "dft", "energy_above_hull_meV_per_atom": 8, "magnetic_order": "none"}, "notes_on_the_results": {"notes": ["The plasma frequency is 4.48 eV along c, 2.08 along b and 2.00 along a, with a root mean square of 3.08. On their own k-mesh, these sums have 0.30 states per eV and atom at the Fermi level.", "The resistivity times λ is 10.0 × 10⁻¹⁶ Ω m² along c, 36.0 along b and 39.5 along a, with a harmonic mean of 19.6."]}, "run_times": {"this_property": ["r²SCAN single point with band energies, 3 runs (36 atoms, 144 k-points): from 23 s (bands at 50 k-points) to 31 s (bands at 320 k-points) on 16 vCPUs (AMD EPYC), summing to 77 s.", "BoltzTraP2, band interpolation and Boltzmann transport, 2 runs (36 atoms, 13 bands): 5 s (50 irreducible k-points) and 6 s (126 irreducible k-points) on 4 vCPUs (AMD EPYC).", "Together these used 21 vCPU-minutes."]}}